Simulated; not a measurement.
{"formula": "PdF4", "space_group": "Fdd2", "property": "Seebeck coefficient against doping and temperature", "of": {"carriers": "holes"}, "method": {"name": "Boltzmann equation at a constant relaxation time, on HSE06's bands with spin–orbit coupling, as our own script fitted them to its levels and r²SCAN's", "program": "The DFT code and BoltzTraP2 26.3.1"}, "notes": ["BoltzTraP2 interpolated the bands from 131 k-points that symmetry leaves distinct, and misses further points near the edges by about 1 meV.", "Each mass is that of one parabolic band with as many holes and the same conductivity or Seebeck coefficient.", "The values without an axis are for grains of all orientations side by side.", "While one sign of carrier conducts, the coefficient depends on how the relaxation time changes with energy, and not on its length. The second set of values has scattering in proportion to the density of states, which in doped crystals missed measurements by more, nearly always falling short, and sometimes had the wrong sign.", "Doping only moves the Fermi level in the static crystal's bands, which is crude at 10²¹ per cm³. Phonon drag and polarons are left out, and whether the crystal can be so doped or so heated isn't calculated.", "The remaining notes are on the crystal's structure and ground state.", "In our tests on compounds of Rh, Ir, Pd, Pt or Au with oxygen or a halogen, the gap in r²SCAN was typically 30 to 50% narrower than HSE06's, which may itself be too wide."], "caution": "Some of these results are doubtful; see the notes after them.", "values": {"net_doping_per_cm3": [1e+18, 1e+19, 1e+20, 1e+21], "seebeck_coefficient_microvolt_per_K": {"300 K": [777, 579, 382, 195], "600 K": [848, 650, 452, 255], "900 K": [879, 681, 482, 284]}, "seebeck_coefficient_with_scattering_by_density_of_states_microvolt_per_K": {"300 K": [709, 511, 315, 140], "600 K": [825, 626, 429, 240], "900 K": [870, 672, 474, 278]}, "seebeck_coefficient_by_axis_microvolt_per_K": {"a": {"300 K": [766, 568, 370, 182], "600 K": [848, 650, 452, 257], "900 K": [896, 698, 500, 303]}, "b": {"300 K": [786, 588, 391, 204], "600 K": [853, 654, 456, 258], "900 K": [878, 680, 482, 282]}, "c": {"300 K": [771, 573, 376, 191], "600 K": [840, 642, 444, 246], "900 K": [863, 664, 466, 266]}}, "conductivity_over_relaxation_time_1e18_per_ohm_m_s": {"300 K": [0.003, 0.03, 0.3, 2.9], "600 K": [0.0024, 0.024, 0.24, 2.3], "900 K": [0.002, 0.02, 0.2, 2.0]}, "conductivity_over_relaxation_time_by_axis_1e18_per_ohm_m_s": {"a": {"300 K": [0.0023, 0.023, 0.23, 2.1], "600 K": [0.0017, 0.017, 0.17, 1.6], "900 K": [0.0015, 0.015, 0.15, 1.5]}, "b": {"300 K": [0.0043, 0.043, 0.43, 4.2], "600 K": [0.0037, 0.037, 0.36, 3.6], "900 K": [0.0031, 0.031, 0.31, 3.0]}, "c": {"300 K": [0.0024, 0.024, 0.24, 2.2], "600 K": [0.0018, 0.018, 0.18, 1.8], "900 K": [0.0015, 0.015, 0.15, 1.4]}}, "fermi_level_below_the_valence_band_top_eV": {"300 K": [-0.17, -0.11, -0.05, 0.02], "600 K": [-0.4, -0.28, -0.16, -0.03], "900 K": [-0.64, -0.46, -0.28, -0.1]}, "conductivity_mass_in_electron_masses": {"300 K": [9.3, 9.3, 9.4, 9.9], "600 K": [12, 12, 12, 12], "900 K": [14, 14, 14, 14]}, "seebeck_mass_in_electron_masses": {"300 K": [9.0, 9.0, 9.0, 9.2], "600 K": [7.8, 7.8, 7.8, 7.6], "900 K": [6.6, 6.6, 6.6, 6.4]}, "highest_power_factor_over_relaxation_time_1e10_W_per_m_K2_s": {"300 K": 11, "600 K": 15, "900 K": 16}, "doping_at_that_power_factor_per_cm3": {"300 K": 1e+21, "600 K": 1e+21, "900 K": 1e+21}, "seebeck_coefficient_at_that_power_factor_microvolt_per_K": {"300 K": 195, "600 K": 255, "900 K": 284}, "gap_of_these_bands_eV": 2.97}, "structure": {"cell": {"a": 9.16, "b": 9.426, "c": 5.794}, "sites": [["Pd", "8a", 0, 0, 0], ["F", "16b", 0.1132, 0.0895, 0.7807], ["F", "16b", 0.1144, 0.0915, 0.2589]], "relaxed_in": "r²SCAN", "starting_structure": "a measured one from the Crystallography Open Database"}, "ground_state": {"method": "r²SCAN", "program": "dft", "energy_above_hull_meV_per_atom": 0, "magnetic_order": "none"}, "notes_on_the_results": {"notes": ["The holes are so heavy that they may hop rather than move in bands, which the calculation assumes.", "The bands are r²SCAN's, corrected by a fit to HSE06's own levels at 55 k-points. Near the edges the fit misses a point that is left out of it by about 3 meV, on average.", "The bands have a gap of 2.97 eV, against a gap of 1.29 eV in r²SCAN with spin–orbit coupling.", "Within 0.3 eV of their top, the valence bands have maxima at Γ (one valley), at the zone-boundary point k = (1, 0, 0) (one valley, with one spin, 0.14 eV lower) and at a point near k = (0, 1, 0.14) (2 valleys, with one spin, 0.24 eV lower). Here k is in the reciprocal axes of the conventional cell. Valleys with a barrier of under 15 meV between them count as one. Where the coupling parts the spins, a valley that is named for a point may lie beside it.", "The highest power factor is sought among the dopings of 10¹⁷ to 10²¹ per cm³ that give the coefficient the carriers' own sign, and leave the Fermi level within 0.5 eV of the gap. At 300, 600 and 900 K it is still rising at one of those limits."], "on_the_method": {"known_error": "In our only tests with gaps over 1 eV in r²SCAN, on three oxides and TiCoSb, whose gaps reach 2.2 eV, it fell short of all 14 measured coefficients, typically by a third."}}, "run_times": {"this_property": ["r²SCAN+SOC single point with band energies, 2 runs (10 atoms, 72 k-points): 22 s (bands at 64 k-points) and 25 s (bands at 100 k-points) on 16 vCPUs (AMD EPYC).", "r²SCAN+SOC single point with band energies, 2 runs (10 atoms, 72 k-points): 18 s (bands at 8 k-points) and 18 s (bands at 5 k-points) on 4 vCPUs (AMD EPYC).", "Gaussian-process model of a hybrid's correction to the bands, 3 runs: 2 s each on 4 vCPUs (AMD EPYC), summing to 6 s.", "HSE06+SOC single point with band energies, 2 runs (10 atoms, 3×3×3 k-mesh, light settings): 91 s (bands at 20 k-points) and 1.9 min (bands at 27 k-points) on 16 vCPUs (AMD EPYC).", "BoltzTraP2, band interpolation and Boltzmann transport (10 atoms, 20 bands, 131 irreducible k-points): 7 s on 4 vCPUs (AMD EPYC).", "BoltzTraP2, band interpolation and search for valleys (10 atoms, 20 bands, 131 irreducible k-points): 3 s on 4 vCPUs (AMD EPYC).", "Together these used 71 vCPU-minutes."]}}